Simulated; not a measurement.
{"series": "Al0.75Sc0.25N with 4 X on cation sites and 4 C on anion sites, in a cell of 48 formula units, stress-free", "what_changes": "the element X", "about": "These values are gathered from the members' own records, and the series may have further members that aren't given here. A pair of members is compared in the methods that have both. The methods disagree on it if two put it in opposite orders, each by more than any stated margin, and it's otherwise too close to tell if one is within that margin. Signs are counted likewise. A percentage is null where the mean size is within the margin. Agreement between methods doesn't show that they're right.", "quantities": [{"quantity": "the rock salt phase's energy over the wurtzite phase's, in meV per formula unit", "methods_and_checks": ["DFT, from structures that the learned potential PET-MAD proposed. Each semilocal functional has its own relaxations, and any other method is a single point on those of r²SCAN+rVV10. Rock salt's cations are always quasi-random. The nearest checks against measurements follow, for r²SCAN+rVV10. The dopant's share past which rock salt is lower than wurtzite, against where it first appears in films: 33% off on 4 values (mark 25%). This missed our marks. It's 49% against 35 to 40% in AlScN, 37% against 58% in ZnMgO, and 19% against 30% in AlCrN."], "members": [{"member": "Si", "r²SCAN+rVV10": 259.7, "r²SCAN": 302.0, "PBEsol": 167.6, "LDA": 150.1, "HSE06": 261.6}, {"member": "Ti", "r²SCAN+rVV10": 118.1, "r²SCAN": 163.2, "PBEsol": 34.8, "LDA": 12.2, "HSE06": 124.9}, {"member": "Hf", "r²SCAN+rVV10": 138.2, "r²SCAN": 182.7, "PBEsol": 56.8, "LDA": 38.9, "HSE06": 144.2}], "agreement": {"margin": 2.0, "all methods": {"on_each_member's_sign": {"agree": 3, "disagree": 0}, "on_each_pair's_order": {"agree": 3, "disagree": 0}}, "r²SCAN against r²SCAN+rVV10": {"on_each_member's_sign": {"agree": 3, "disagree": 0}, "on_each_pair's_order": {"agree": 3, "disagree": 0}, "mean_difference": 44.0, "mean_absolute_difference_as_percent_of_the_mean_size": 25.6, "mean_absolute_difference_in_changes_between_members_as_percent_of_their_mean_size": 2.0}, "PBEsol against r²SCAN+rVV10": {"on_each_member's_sign": {"agree": 3, "disagree": 0}, "on_each_pair's_order": {"agree": 3, "disagree": 0}, "mean_difference": -85.6, "mean_absolute_difference_as_percent_of_the_mean_size": 49.8, "mean_absolute_difference_in_changes_between_members_as_percent_of_their_mean_size": 7.6}, "LDA against r²SCAN+rVV10": {"on_each_member's_sign": {"agree": 3, "disagree": 0}, "on_each_pair's_order": {"agree": 3, "disagree": 0}, "mean_difference": -105.0, "mean_absolute_difference_as_percent_of_the_mean_size": 61.0, "mean_absolute_difference_in_changes_between_members_as_percent_of_their_mean_size": 7.3}, "HSE06 against r²SCAN+rVV10": {"on_each_member's_sign": {"agree": 3, "disagree": 0}, "on_each_pair's_order": {"agree": 3, "disagree": 0}, "mean_difference": 4.9, "mean_absolute_difference_as_percent_of_the_mean_size": 2.8, "mean_absolute_difference_in_changes_between_members_as_percent_of_their_mean_size": 3.5}}}, {"quantity": "the wurtzite phase's gap, in eV", "methods_and_checks": ["DFT, from structures that the learned potential PET-MAD proposed. Each semilocal functional has its own relaxations, and any other method is a single point on those of r²SCAN+rVV10. The gap counts a defect's level. The nearest checks against measurements follow. The HSE06 gap, against AlScN, AlBN, AlYN and ZnMgO films: 12% off on 13 values (mark 10%); the changes are 39% off; 7 of 8 go the right way. This missed our marks."], "members": [{"member": "Si", "r²SCAN+rVV10": 2.82, "r²SCAN": 2.85, "PBEsol": 2.43, "LDA": 2.39, "HSE06": 3.61}, {"member": "Ti", "r²SCAN+rVV10": 2.69, "r²SCAN": 2.69, "PBEsol": 2.37, "LDA": 2.35, "HSE06": 3.44}, {"member": "Hf", "r²SCAN+rVV10": 2.75, "r²SCAN": 2.77, "PBEsol": 2.34, "LDA": 2.29, "HSE06": 3.46}], "agreement": {"margin": 0.03, "all methods": {"on_each_member's_sign": {"agree": 3, "disagree": 0}, "on_each_pair's_order": {"agree": 2, "disagree": 1}}, "r²SCAN against r²SCAN+rVV10": {"on_each_member's_sign": {"agree": 3, "disagree": 0}, "on_each_pair's_order": {"agree": 3, "disagree": 0}, "mean_difference": 0.0167, "mean_absolute_difference_as_percent_of_the_mean_size": 0.6, "mean_absolute_difference_in_changes_between_members_as_percent_of_their_mean_size": 23.1}, "PBEsol against r²SCAN+rVV10": {"on_each_member's_sign": {"agree": 3, "disagree": 0}, "on_each_pair's_order": {"agree": 2, "disagree": 0, "too_close_to_tell": 1}, "mean_difference": -0.373, "mean_absolute_difference_as_percent_of_the_mean_size": 13.6, "mean_absolute_difference_in_changes_between_members_as_percent_of_their_mean_size": 69.2}, "LDA against r²SCAN+rVV10": {"on_each_member's_sign": {"agree": 3, "disagree": 0}, "on_each_pair's_order": {"agree": 2, "disagree": 1}, "mean_difference": -0.41, "mean_absolute_difference_as_percent_of_the_mean_size": 14.9, "mean_absolute_difference_in_changes_between_members_as_percent_of_their_mean_size": 92.3}, "HSE06 against r²SCAN+rVV10": {"on_each_member's_sign": {"agree": 3, "disagree": 0}, "on_each_pair's_order": {"agree": 2, "disagree": 0, "too_close_to_tell": 1}, "mean_difference": 0.75, "mean_absolute_difference_as_percent_of_the_mean_size": 27.2, "mean_absolute_difference_in_changes_between_members_as_percent_of_their_mean_size": 61.5}}}, {"quantity": "the barrier to uniform reversal by the layered hexagonal structure, in meV per formula unit", "methods_and_checks": ["DFT, from structures that the learned potential PET-MAD proposed. Each semilocal functional has its own relaxations, and any other method is a single point on those of r²SCAN+rVV10. A barrier is its top over the starting state, so it leaves out the larger climb from any lower structure on the way. Barriers have no measured values. The nearest checks against measurements follow, for r²SCAN+rVV10. The steepest slope of a uniform reversal's energy against its polarisation, in stress-free cells, against alloy films' coercive fields: 4.0 times as large on 9 values (mark 50%). This missed our marks. In clamped AlScN it's 6 times. Films switch by nuclei and moving walls. That slope's relative changes, against those of coercive fields: the changes are 39% off; 12 of 14 go the right way. This met our marks."], "members": [{"member": "Si", "r²SCAN+rVV10": 172.2, "r²SCAN": 181.5, "PBEsol": 133.3, "LDA": 128.7, "HSE06": 170.3}, {"member": "Ti", "r²SCAN+rVV10": 92.1, "r²SCAN": 101.2, "PBEsol": 61.1, "LDA": 55.1, "HSE06": 91.4}, {"member": "Hf", "r²SCAN+rVV10": 97.7, "r²SCAN": 106.8, "PBEsol": 64.4, "LDA": 59.4, "HSE06": 95.9}], "agreement": {"margin": 2.0, "all methods": {"on_each_member's_sign": {"agree": 3, "disagree": 0}, "on_each_pair's_order": {"agree": 3, "disagree": 0}}, "r²SCAN against r²SCAN+rVV10": {"on_each_member's_sign": {"agree": 3, "disagree": 0}, "on_each_pair's_order": {"agree": 3, "disagree": 0}, "mean_difference": 9.17, "mean_absolute_difference_as_percent_of_the_mean_size": 7.6, "mean_absolute_difference_in_changes_between_members_as_percent_of_their_mean_size": 0.2}, "PBEsol against r²SCAN+rVV10": {"on_each_member's_sign": {"agree": 3, "disagree": 0}, "on_each_pair's_order": {"agree": 3, "disagree": 0}, "mean_difference": -34.4, "mean_absolute_difference_as_percent_of_the_mean_size": 28.5, "mean_absolute_difference_in_changes_between_members_as_percent_of_their_mean_size": 9.9}, "LDA against r²SCAN+rVV10": {"on_each_member's_sign": {"agree": 3, "disagree": 0}, "on_each_pair's_order": {"agree": 3, "disagree": 0}, "mean_difference": -39.6, "mean_absolute_difference_as_percent_of_the_mean_size": 32.8, "mean_absolute_difference_in_changes_between_members_as_percent_of_their_mean_size": 8.1}, "HSE06 against r²SCAN+rVV10": {"on_each_member's_sign": {"agree": 3, "disagree": 0}, "on_each_pair's_order": {"agree": 3, "disagree": 0}, "mean_difference": -1.47, "mean_absolute_difference_as_percent_of_the_mean_size": 1.2, "mean_absolute_difference_in_changes_between_members_as_percent_of_their_mean_size": 1.5}}}, {"quantity": "the barrier on the lowest free path found, in meV per formula unit", "methods_and_checks": ["DFT, from structures that the learned potential PET-MAD proposed. Each semilocal functional has its own relaxations, and any other method is a single point on those of r²SCAN+rVV10. A barrier is its top over the starting state, so it leaves out the larger climb from any lower structure on the way. On a free path the rows of atoms needn't reverse in step, so its barrier depends on the cell's size. The main method is r²SCAN+rVV10. The other methods have only the saddle that is highest in the main one. Barriers have no measured values. The nearest checks against measurements follow, for r²SCAN+rVV10. The steepest slope of a uniform reversal's energy against its polarisation, in stress-free cells, against alloy films' coercive fields: 4.0 times as large on 9 values (mark 50%). This missed our marks. In clamped AlScN it's 6 times. Films switch by nuclei and moving walls. That slope's relative changes, against those of coercive fields: the changes are 39% off; 12 of 14 go the right way. This met our marks."], "members": [{"member": "Si", "r²SCAN+rVV10": 85.4, "r²SCAN": 83.1, "PBEsol": 80.5, "LDA": 82.7, "HSE06": 82.7}, {"member": "Ti", "r²SCAN+rVV10": 66.7, "r²SCAN": 64.9, "PBEsol": 61.8, "HSE06": 64.1}, {"member": "Hf", "r²SCAN+rVV10": 62.0, "r²SCAN": 61.9, "PBEsol": 54.0, "LDA": 53.9, "HSE06": 58.9}]}, {"quantity": "the polarisation that reverses by the layered hexagonal structure, in μC/cm²", "methods_and_checks": ["DFT, from structures that the learned potential PET-MAD proposed. Each semilocal functional has its own relaxations, and any other method is a single point on those of r²SCAN+rVV10. The nearest checks against measurements follow, for r²SCAN+rVV10. The polarisation, against the remanent one of AlScN, AlBN, AlYN, AlGdN, GaScN and ZnMgO films: 7% off on 15 values (mark 10%); the changes are 37% off; 6 of 6 go the right way. This met our marks."], "members": [{"member": "Si", "r²SCAN+rVV10": 118.2, "r²SCAN": 118.6, "PBEsol": 116.7, "LDA": 117.7}, {"member": "Ti", "r²SCAN+rVV10": 109.1, "r²SCAN": 110.1, "PBEsol": 105.9, "LDA": 105.9}, {"member": "Hf", "r²SCAN+rVV10": 102.7, "r²SCAN": 103.7, "PBEsol": 99.6, "LDA": 99.9}], "agreement": {"margin": 0.3, "all methods": {"on_each_member's_sign": {"agree": 3, "disagree": 0}, "on_each_pair's_order": {"agree": 3, "disagree": 0}}, "r²SCAN against r²SCAN+rVV10": {"on_each_member's_sign": {"agree": 3, "disagree": 0}, "on_each_pair's_order": {"agree": 3, "disagree": 0}, "mean_difference": 0.8, "mean_absolute_difference_as_percent_of_the_mean_size": 0.7, "mean_absolute_difference_in_changes_between_members_as_percent_of_their_mean_size": 3.9}, "PBEsol against r²SCAN+rVV10": {"on_each_member's_sign": {"agree": 3, "disagree": 0}, "on_each_pair's_order": {"agree": 3, "disagree": 0}, "mean_difference": -2.6, "mean_absolute_difference_as_percent_of_the_mean_size": 2.4, "mean_absolute_difference_in_changes_between_members_as_percent_of_their_mean_size": 11.0}, "LDA against r²SCAN+rVV10": {"on_each_member's_sign": {"agree": 3, "disagree": 0}, "on_each_pair's_order": {"agree": 3, "disagree": 0}, "mean_difference": -2.17, "mean_absolute_difference_as_percent_of_the_mean_size": 2.0, "mean_absolute_difference_in_changes_between_members_as_percent_of_their_mean_size": 17.4}}}]}